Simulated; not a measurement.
{"fragment": "BHN(C(CH3)(NCH3))(CH3)", "formula": "BC4H10N2", "face": "Ni(111)", "about": "Part of a network of reactions for the thermal atomic layer deposition of Ni on itself. The slab was cut from the crystal at rev-vdW-DF2's lattice (a = 3.497 Å), and is 6.1 Å thick, with its lowest 50% of atoms held. It's a magnet in rev-vdW-DF2, with up to 0.7 μB on an atom, and the learned potentials that proposed its structures take no spin. In rev-vdW-DF2's tests of this slab with Cl, CO and an adatom, a finer k-mesh than the energies' moved an energy of adsorption by up to 0.01 eV (0.8%), a wider cell (where the site was the same) by 0.007 eV (0.4%), and more held layers by 0.01 eV (0.6%), where the percentages are of those energies' mean size. r²SCAN+rVV10 makes the clean slab a stronger magnet than rev-vdW-DF2 does (0.81 μB an atom against 0.65), and can stand apart on it: counted from CH₄ and H₂, it puts a C atom 0.48 eV higher, against at most 0.13 on the pure metals without spin.", "method": "Plane-wave PAW DFT. rev-vdW-DF2 made the structures and vibrations, from starts that learned potentials proposed, and r²SCAN+rVV10, optB88-vdW and RPBE are single points on those structures. optB88-vdW is close kin to rev-vdW-DF2, so their agreement shows little, and RPBE has no dispersion, so it binds large fragments too weakly. A star marks what is adsorbed. Each fragment is alone in its cell on a clean face, where a film that grows is crowded and rough. Energies are electronic, with no zero-point energy unless they say so. The slab is Ni64, with its lowest 32 atoms held, in a cell of 0.85 nm² by 25 Å, with a dipole correction. Its k-mesh is 2×2 shifted for structures and 3×3 shifted for energies, which are extrapolated from a Gaussian smearing of 0.2 eV. Each energy had a search for lower electronic states. rev-vdW-DF2's also tested for a magnet, and the other methods have spin only where it found one. Free molecules and solids were relaxed in rev-vdW-DF2 too, in cells and meshes of their own, and each method has one cutoff for them and the slab. Atoms count as bonded within 1.22 times the sum of their covalent radii plus 0.1 Å, and hollows of different stacking aren't told apart. Wavenumbers are with the slab held still, so by the reduced mass the stretch of a bond to one of its atoms is too low, by up to about half where that atom is much the lighter.", "search": "The learned potential PET-MAD relaxed 112 starts, which were made by docking it at random sites. It then tried 96 changes to the lowest. Another learned potential relaxed 144 more starts. DFT relaxed 5 of the proposed structures.", "known_errors": ["Against 9 binding energies of H, O and small molecules on Ru, Rh and Ir, derived from measurements, the mean absolute error was 0.33 eV (29% of the mean size) in rev-vdW-DF2, 0.49 (43%) in r²SCAN+rVV10, 0.33 (29%) in optB88-vdW and 0.29 (25%) in RPBE. In rev-vdW-DF2, all of them were too strong. RPBE's error is mostly that of NH₃ and two alkanes, which it binds too weakly or not at all. In rev-vdW-DF2, 7 differences between them of over 0.2 eV (0.61 on average) were 25% off, and 100% had the right sign. So rev-vdW-DF2 missed our pass mark (0.2 eV and 25%, with differences under 50% off and 85% right in sign). Trends between faces are barely tested. No measured case had a halogen, a precursor or a large ligand, or was on Mo or a compound.", "A random 75 early fragments were searched again, about three times as hard and from another seed. In rev-vdW-DF2 that found a state over 0.1 eV lower (3% of a mean formation energy) in 6 of them, by at most 0.8 eV. The larger ones among them had had about 50 to 65 starts on PET-MAD, where later ones have 112."], "first_starts_that_became_something_else_on_PET-MAD": {"BN(C(CH3)(NCH3))(CH3)* + H*": 8, "BN(C(CH3)(NHCH3))(CH3)*": 1}, "formation_energy_eV": {"reaction": "BH3(g) + 2 NH3(g) + 4 CH4(g) → BHN(C(CH3)(NCH3))(CH3)* + 7.5 H2(g)", "rev-vdW-DF2": 1.14, "r²SCAN+rVV10": 1.61, "optB88-vdW": 1.15, "RPBE": 3.52, "range": "2.38 eV, 128% of their mean size (0.47 eV without RPBE)", "signs": "agree"}, "in_rev-vdW-DF2": {"bonded": "B to 3 Ni; H to 1 Ni; N to 1 Ni", "bonds_to_the_slab_Å": {"B1–Ni(s)": [1.99, 1.99, 2.01], "H2–Ni(s)": [1.56], "N13–Ni(s)": [1.96]}, "own_bonds_Å": {"B1–H2": 1.38, "B1–N3": 1.46, "N3–C4": 1.47, "N3–C8": 1.38, "C8–C9": 1.51, "C8–N13": 1.31, "N13–C14": 1.47}, "bader_charge_e": -0.05, "bader_charges_e": {"B1": 0.95, "N3": -1.4, "C4": 0.32, "C8": 1.01, "C9": 0.02, "N13": -1.08, "C14": 0.3}, "work_function_eV": {"clean": 5.33, "with_it": 3.38}, "d_band_centre_of_the_bonded_atoms_when_clean_eV": -1.46, "moment_of_the_cell_μB": {"clean": 41.45, "with_it": 40.01}, "largest_move_of_a_slab_atom_Å": 0.3, "wavenumbers_cm-1": "51 64 98 107 152 178 195 207 220 241 303 342 370 438 464 483 540 574 611 777 942 1002 1015 1042 1068 1092 1096 1126 1193 1248 1336 1353 1376 1402 1414 1420 1433 1447 1453 1462 1525 1770 2866 2927 2928 2951 2967 3003 3020 3035 3070", "poses_and_their_eV_above_it_on_the_structures_mesh": [["B to 3 Ni; H to 1 Ni; N to 1 Ni", 0.0], ["B to 3 Ni; H to 1 Ni; N to 1 Ni", 0.02], ["B to 3 Ni; H to 1 Ni; N to 1 Ni; C to 1 Ni; N to 2 Ni", 0.13], ["B to 3 Ni; H to 1 Ni; N to 1 Ni; C to 1 Ni; N to 2 Ni", 0.15]], "structure_Å": "B1 0.00 0.00 1.40; H2 -1.25 0.55 1.63; N3 0.60 -0.03 2.74; C4 0.08 0.94 3.71; H5 0.90 1.36 4.32; H6 -0.68 0.50 4.37; H7 -0.38 1.77 3.16; C8 1.62 -0.87 3.12; C9 1.80 -1.08 4.60; H10 1.98 -2.15 4.81; H11 2.68 -0.53 4.99; H12 0.92 -0.77 5.17; N13 2.40 -1.48 2.25; C14 3.41 -2.37 2.83; H15 4.11 -2.68 2.03; H16 2.96 -3.29 3.24; H17 4.01 -1.87 3.61; Ni(s) -1.29 0.74 0.08; Ni(s) -0.04 -1.42 0.02; Ni(s) 1.21 0.76 -0.01; Ni(s) 2.40 -1.40 0.30"}, "run_times": ["a search for a fragment's poses with the learned potential PET-MAD (81 atoms): 633 s on 16 vCPUs (AMD EPYC).", "relaxations with a learned potential, and not DFT (81 atoms): 15 s on one shared H100.", "rev-vdW-DF2 relaxation of a slab, 6 runs (64 to 81 atoms): 78 to 1,092 s each on 16 vCPUs (AMD EPYC, Intel Xeon).", "rev-vdW-DF2 single point on a slab, with a search for lower electronic states, 3 runs (64 to 81 atoms): 123 to 237 s each on 16 vCPUs (AMD EPYC).", "r²SCAN+rVV10 single point on a slab, with a search for lower electronic states, 2 runs (64 to 81 atoms): 859 to 1,164 s each on 16 vCPUs (AMD EPYC, Intel Xeon).", "optB88-vdW single point on a slab, with a search for lower electronic states, 2 runs (64 to 81 atoms): 191 to 463 s each on 16 vCPUs (AMD EPYC, Intel Xeon).", "RPBE single point on a slab, with a search for lower electronic states, 2 runs (64 to 81 atoms): 149 to 187 s each on 16 vCPUs (AMD EPYC, Intel Xeon).", "rev-vdW-DF2 force constants of an adsorbate by finite differences in the DFT code, 3 runs (81 atoms): 819 to 1,331 s each on 16 vCPUs (AMD EPYC)."]}